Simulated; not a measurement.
{"formula": "CoMnFeO4", "space_group": "P4_122", "property": "band gap", "method": {"name": "HSE06, without phonons or spin–orbit coupling", "program": "dft", "known_error": "In our tests on 44 magnetic insulators of 3d metals, HSE06 missed the measured gap, mostly an edge of absorption, by 0.7 eV on average, and was usually too wide."}, "notes": ["The least direct gap is taken within one spin.", "HSE06 can hold up moments and open a false gap in a compound that is really a metal, as many with one d electron or a mixed valence are.", "The remaining notes are on the crystal's structure and ground state.", "r²SCAN+U can choose the wrong magnetic order, or give one to a crystal that really has none."], "caution": "The crystal's structure or ground state is in some doubt; see the notes after the results.", "values": {"band_gap_eV": 1.71, "gap_type": "between opposite spins", "valence_top_at": "Γ", "conduction_bottom_at": "Γ", "least_direct_gap_eV": 2.07, "least_direct_gap_at": "M", "sizes_of_the_largest_moments_within_atomic_spheres_μB": {"Fe": 4.01, "Mn": 3.35, "Co": 2.48, "O": 0.14}}, "structure": {"cell": {"a": 5.856, "c": 8.82}, "sites": [["Co", "4c", 0.2462, 0.2462, 0.375], ["Mn", "4a", 0, 0.2524, 0], ["Fe", "4b", 0.5, 0.2493, 0], ["O", "8d", 0.0285, 0.2443, 0.7516], ["O", "8d", 0.2453, 0.4825, 0.9873]], "relaxed_in": "r²SCAN+U (U = 2.3 eV on Co, 1.7 eV on Mn and 2.5 eV on Fe)", "starting_structure": "a calculated one from the Open Quantum Materials Database"}, "ground_state": {"method": "r²SCAN+U", "program": "dft", "energy_above_hull_meV_per_atom": 23, "band_gap_eV": 0.52, "magnetic_order": "ferrimagnetic", "kind_of_order_is_decided_in_this_method": false}, "notes_on_the_results": {"notes": ["The valence top is in the majority spin, and the conduction bottom in the other.", "The remaining notes are on the crystal's structure and ground state.", "The magnetic order is undecided, since the lowest states are too close to rank with confidence.", "In rougher runs, whose k-points may differ, another magnetic order lies only 0.9 meV per Co or Mn or Fe atom above the one that is given, and has a gap in r²SCAN+U that is about 0.4 eV wider."]}, "run_times": {"this_property": ["HSE06 single point with band energies (28 atoms, 32 k-points, bands at 1 k-point, spin-polarised): 93 s on 16 vCPUs (AMD EPYC)."]}}